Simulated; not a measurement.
{"formula": "C12H10Br2Se2", "space_group": "P2_1", "property": "Bader charges", "method": {"name": "r²SCAN+rVV10, with Bader's analysis of the density", "program": "our DFT code", "known_error": "In our tests on over 100 crystals, our DFT code's and VASP's mean charges of an element differed by 0.01 e in the median, and by about 0.3 e at most, in perchlorates, where our DFT code's match a calculation with all the electrons."}, "notes": ["Sites are numbered by element in the order of the structure's list, and are given only where an element's atoms differ by 0.05 e or more.", "A Bader charge is not an oxidation state: in a salt it's usually smaller, and in an alloy it also counts how the atoms share the space.", "Our own script averages the atoms' charges, and gives any maximum of the density on a bond between two like atoms of a non-metal or metalloid to those atoms."], "caution": "The crystal's structure or ground state is in some doubt; see the notes after the results.", "values": {"mean_charges_e": {"C": -0.07, "H": 0.07, "Se": 0.36, "Br": -0.32}, "charges_of_unlike_sites_e": {"C1": -0.01, "C2": -0.03, "C3": -0.04, "C4": -0.03, "C5": -0.26, "C6": -0.04, "C7": -0.04, "C8": -0.26, "C9": -0.02, "C10": -0.03, "C11": -0.03, "C12": -0.01, "Se1": 0.45, "Se2": 0.27, "Br1": -0.27, "Br2": -0.38}, "mean_basin_volumes_Å3": {"C": 11.5, "H": 6.5, "Se": 24.5, "Br": 36.9}}, "structure": {"cell": {"a": 6.015, "b": 7.017, "c": 15.479, "beta": 91.19}, "sites": [["C", "2a", 0.0089, -0.0019, 0.4336], ["C", "2a", 0.0688, 0, 0.5208], ["C", "2a", 0.0892, 0.2782, 0.0074], ["C", "2a", 0.0926, 0.2674, 0.9177], ["C", "2a", 0.1611, 0.0611, 0.3735], ["C", "2a", 0.2593, 0.3717, 0.0525], ["C", "2a", 0.2785, 0.0642, 0.5467], ["C", "2a", 0.2645, 0.3555, 0.8737], ["C", "2a", 0.3693, 0.1316, 0.3988], ["C", "2a", 0.427, 0.1322, 0.4863], ["C", "2a", 0.4311, 0.4579, 0.0081], ["C", "2a", 0.4328, 0.4525, 0.9184], ["H", "2a", 0.0369, 0.6909, 0.1174], ["H", "2a", 0.0464, 0.712, 0.9584], ["H", "2a", 0.0478, 0.4506, 0.4316], ["H", "2a", 0.1542, 0.4477, 0.5865], ["H", "2a", 0.2581, 0.3794, 0.1224], ["H", "2a", 0.3266, 0.0613, 0.6145], ["H", "2a", 0.4113, 0.6853, 0.4927], ["H", "2a", 0.4356, 0.0221, 0.1163], ["H", "2a", 0.4843, 0.1832, 0.351], ["H", "2a", 0.4367, 0.0311, 0.9567], ["Se", "2a", 0.094, 0.0469, 0.252], ["Se", "2a", 0.2702, 0.3417, 0.7493], ["Br", "2a", 0.1151, 0.8429, 0.7588], ["Br", "2a", 0.3437, 0.6764, 0.2565]], "relaxed_in": "r²SCAN+rVV10", "starting_structure": "a measured one from the Crystallography Open Database"}, "ground_state": {"method": "r²SCAN+rVV10", "program": "our DFT code", "energy_above_hull_meV_per_atom": 154, "magnetic_order": "none"}, "notes_on_the_results": {"notes": ["The remaining notes are on the crystal's structure and ground state.", "In our tests on crystals of molecules, so narrow a gap in r²SCAN+rVV10 was typically 25 to 40% narrower than HSE06's, which may itself be too narrow."]}, "run_times": {"this_property": ["Our DFT code, r²SCAN+rVV10 single point with Bader charges (52 atoms, 60 k-points): 38 s on 16 vCPUs (AMD EPYC)."]}}